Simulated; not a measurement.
{"formula": "Hf3Ge", "space_group": "P4_2/n", "property": "Bader charges", "method": {"name": "r²SCAN, with Bader's analysis of the density", "program": "our DFT code", "known_error": "In our tests on over 100 crystals, our DFT code's and VASP's mean charges of an element differed by 0.01 e in the median, and by about 0.3 e at most, in perchlorates, where our DFT code's match a calculation with all the electrons."}, "notes": ["Sites are numbered by element in the order of the structure's list, and are given only where an element's atoms differ by 0.05 e or more.", "A Bader charge is not an oxidation state: in a salt it's usually smaller, and in an alloy it also counts how the atoms share the space.", "Our own script averages the atoms' charges, and gives any maximum of the density on a bond between two like atoms of a non-metal or metalloid to those atoms.", "Electrons between the atoms, as in an electride, count as an atom's unless the density has a maximum there.", "The values leave out spin–orbit coupling."], "structure": {"origin_choice": 2, "cell": {"a": 10.936, "c": 5.417}, "sites": [["Hf", "8g", 0.034, 0.5686, 0.2446], ["Hf", "8g", 0.1096, 0.2224, 0.0284], ["Hf", "8g", 0.1428, 0.6677, 0.7242], ["Ge", "8g", 0.0463, 0.2087, 0.5359]], "relaxed_in": "r²SCAN", "starting_structure": "a calculated one from the Materials Project"}, "values": {"mean_charges_e": {"Hf": 0.69, "Ge": -2.08}, "charges_of_unlike_sites_e": {"Hf1": 0.54, "Hf2": 0.93, "Hf3": 0.61}, "mean_basin_volumes_Å3": {"Hf": 19.0, "Ge": 24.0}}, "ground_state": {"method": "r²SCAN", "program": "our DFT code", "energy_above_hull_meV_per_atom": 19, "magnetic_order": "none"}, "run_times": {"this_property": ["Our DFT code, r²SCAN single point with Bader charges (32 atoms, 160 k-points): 96 s on 16 vCPUs (AMD EPYC)."]}}